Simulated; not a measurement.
{"formula": "Zn2ScSbO6", "space_group": "R3", "property": "large polarons", "method": {"name": "r²SCAN, by Fröhlich's model and Feynman's solution of it, from the band masses, the Born charges and the vibrations at Γ", "program": "dft", "known_error": "In our tests on six simple semiconductors and halides, the electrons' coupling lay within 20% of the value that follows from measurements in five (listed by Devreese, arXiv:cond-mat/0004497) and was half of it in CuCl (whose measured phonon we took from memory), and holes, edges of d or f bands and compounds of Pb, Bi or Po weren't tested."}, "notes": ["Spin–orbit coupling is left out. Where an edge is made of the levels of Sb, other than s levels, it can change that carrier's mass severalfold, and the other values change with the mass.", "Masses are in electron masses, at the polar phonons' energy from each band edge, and α is the Fröhlich coupling. The model leaves out short-range forces, which can trap a carrier whatever its α.", "Here k is in the reciprocal vectors of the cell that is given.", "The remaining notes are on the crystal's structure and ground state.", "The gap in r²SCAN is typically 20 to 30% too narrow, by our tests."], "caution": "Some of these results are doubtful; see the notes after them.", "structure": {"cell": {"a": 5.23, "c": 14.038}, "sites": [["Zn", "3a", 0, 0, 0], ["Zn", "3a", 0, 0, 0.4947], ["Sc", "3a", 0, 0, 0.2173], ["Sb", "3a", 0, 0, 0.7124], ["O", "9b", 0.0327, 0.3396, 0.7845], ["O", "9b", 0.0414, 0.6777, 0.2891]], "relaxed_in": "r²SCAN", "starting_structure": "a calculated one, made by putting other elements into a structure from the Materials Project or the Crystallography Open Database and relaxing it with the learned potential PET-OMat"}, "values": {"electron_frohlich_coupling": 1.56, "electron_polaron_binding_meV": 107, "electron_polaron_mass_m_e": 0.46, "hole_frohlich_coupling": 5.56, "hole_polaron_binding_meV": null, "hole_polaron_mass_m_e": null, "mean_longitudinal_polar_phonon_meV": 67}, "ground_state": {"method": "r²SCAN", "program": "dft", "energy_above_hull_meV_per_atom": 8, "magnetic_order": "none"}, "notes_on_the_results": {"notes": ["ε∞ is 4.22 and ε₀ is 18.5, and 1/ε∞ − 1/ε₀, as a mean over directions, is 0.181. The longitudinal polar modes that screen most lie between 35 and 91 meV.", "Electrons, at Γ: the conductivity mass is 0.35, and α uses ⟨√m⟩² = 0.35. Summed over the polar modes, α is 1.56, and with a mean phonon of 67 meV the length √(ħ/2mω) is 12.8 Å. The polaron is bound by 107 meV, and its mass is 0.46.", "Holes, at a point near k = (0, 0, 0.29): the conductivity mass is 4.5, and α uses ⟨√m⟩² = 4.4, over 2 bands. Summed over the polar modes, α is 5.56, and with a mean phonon of 67 meV the length √(ħ/2mω) is 3.6 Å. The polaron is bound by 412 meV, and its mass is 25. The bands' mixing, which is left out, would make the polaron heavier. By direction and band, the masses run from about 1.6 to 7.3 or more, so one mass stands for them only roughly. The polaron's binding and mass count as no value, since so strongly coupled a carrier may well trap itself and hop, which a large polaron's model doesn't describe."]}, "run_times": {"this_property": ["r²SCAN DFPT Γ-point phonons, permittivity and Born charges with their ground state (10 atoms, 98 k-points, further k-points of its own for the field's response): 25 s on 16 vCPUs (AMD EPYC).", "r²SCAN single point with band energies, 3 runs (10 atoms, 98 k-points): from 4 s (bands at 1 k-point) to 21 s (bands at 134 k-points) on 4 vCPUs (Intel Xeon), summing to 39 s.", "Together these used 9.3 vCPU-minutes."]}}